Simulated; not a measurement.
{"formula": "HfTi3N2", "space_group": "C2/m", "property": "electric field gradients and quadrupole couplings", "method": {"name": "r²SCAN", "program": "dft", "known_error": "In our tests on 74 crystals, 83 quadrupole couplings of various elements lay typically 10% from the measured ones, and within 25% four times in five, though small ones can be far off."}, "notes": ["The gradients are for atoms at rest. Vzz is the tensor's principal value of largest size. A coupling is the size of eQVzz/h, for the isotope's tabulated quadrupole moment Q (Stone, IAEA, INDC(NDS)-0833, 2021). A site's number counts its element's sites in the structure's order.", "Spin–orbit coupling is left out, which can move the gradients at and beside Hf. In our tests it moved some heavy elements' by next to nothing, and Bi's in Bi₂Se₃ by over half."], "caution": "Some of these results are doubtful; see the notes after them.", "structure": {"cell": {"a": 12.756, "b": 3.109, "c": 10.192, "beta": 128.44}, "sites": [["Hf", "4i", 0.1165, 0, 0.4381], ["Ti", "4i", 0.1249, 0, 0.9335], ["Ti", "4i", 0.36, 0, 0.2855], ["Ti", "4i", 0.3689, 0, 0.8043], ["N", "4i", 0.2471, 0, 0.3677], ["N", "4i", 0.4978, 0, 0.2409]], "relaxed_in": "r²SCAN", "starting_structure": "a calculated one from the Alexandria database"}, "values": {"sites": {"Hf": {"Vzz_1e21_V_per_m2": 3.58, "asymmetry": 0.68, "isotope": "177Hf", "quadrupole_coupling_size_MHz": 292, "highest_NQR_line_MHz": 59.4}, "Ti1": {"Vzz_1e21_V_per_m2": -2.38, "asymmetry": 0.92, "isotope": "49Ti", "quadrupole_coupling_size_MHz": 14.2, "highest_NQR_line_MHz": 2.77}, "Ti2": {"Vzz_1e21_V_per_m2": -6.17, "asymmetry": 0.27, "isotope": "49Ti", "quadrupole_coupling_size_MHz": 36.8, "highest_NQR_line_MHz": 7.84}, "Ti3": {"Vzz_1e21_V_per_m2": -1.64, "asymmetry": 0.4, "isotope": "49Ti", "quadrupole_coupling_size_MHz": 9.82, "highest_NQR_line_MHz": 2.07}, "N1": {"Vzz_1e21_V_per_m2": -1.16, "asymmetry": 0.07, "Vzz_axis": "along its bonds to Hf and Ti", "isotope": "14N", "quadrupole_coupling_size_MHz": 0.574, "highest_NQR_line_MHz": 0.44}, "N2": {"Vzz_1e21_V_per_m2": -1.4, "asymmetry": 0.26, "Vzz_axis": "towards a neighbouring Ti", "isotope": "14N", "quadrupole_coupling_size_MHz": 0.693, "highest_NQR_line_MHz": 0.564}}}, "ground_state": {"method": "r²SCAN", "program": "dft", "energy_above_hull_meV_per_atom": 110, "magnetic_order": "none"}, "notes_on_the_results": {"notes": ["By Löwdin's projections, N1's p orbital along the axis of Vzz holds 1.44 electrons, and the two across it 1.41 each on average; N2's p orbital along the axis of Vzz holds 1.44 electrons, and the two across it 1.41 each on average. These counts move charge from anions to cations, so they compare only between sites with like neighbours, and to about 0.03 electron. In our tests an imbalance of under 0.2 electron followed the gradient poorly.", "At Hf, Ti1, Ti2 and Ti3, a coarser mesh of k-points may change the gradient by up to a quarter, or by 0.04 × 10²¹ V/m² where it is small.", "Where the asymmetry is near 1, Vzz's sign and axis say little.", "The remaining notes are on the crystal's structure and ground state.", "Another structure of this formula, one from OQMD in space group Amm2, lies 81 meV per atom below the crystal."]}, "run_times": {"this_property": ["r²SCAN single point with electric field gradients, 2 runs (12 atoms): 14 s (576 k-points) and 36 s (1,200 k-points) on 16 vCPUs.", "r²SCAN single point (12 atoms, 576 k-points): 20 s on 16 vCPUs (AMD EPYC).", "Together these used 19 vCPU-minutes."]}}